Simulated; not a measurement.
{"formula": "CaZn2Sb2", "space_group": "P-3m1", "property": "point defect", "of": {"defect": "Ca vacancy"}, "method": {"name": "HSE06 supercell at one k-point, with the atoms held where r²SCAN+rVV10 left them after a search in PBEsol, and corrected for its size", "program": "VASP 6.6.1, with our DFT code for the band gap and the permittivities, and pydefect 0.10.1 for the correction"}, "notes": ["Charges from +2 to −2 were calculated, in a supercell of 50 atoms whose images lie 10.7 Å apart. There, at one mean-value k-point, away from Γ, VASP relaxed nine defect structures with PBEsol, and then, with r²SCAN+rVV10, the best at each charge that the defect held. A relaxation stops, often at its first step in the second functional, once it is predicted to gain under 4 meV more in the first or 8 meV in the second, and that gain is counted. One that runs out of steps may have up to 50 meV left. The size correction (after Kumagai and Oba) uses a static permittivity of 19 to 22 by axis, from our DFT code's perturbation theory with r²SCAN. That functional gives this crystal a direct gap of only 0.16 eV, so the permittivity is a rough one, from a coarse k-mesh that avoids the points of high symmetry.", "At a charge of 0 or above, the vacancy's holes can bond the anions around it in many ways. So further starting structures brought those anions together, or moved one towards the empty site. The most promising new structures, if any, were also relaxed in r²SCAN+rVV10, and count where it finds them clearly lower. A still lower one isn't ruled out.", "A shallow level's depth isn't the hybrid's own, since the model takes its mass and permittivity from the study in r²SCAN.", "The remaining notes are on the crystal's structure and ground state.", "With spin–orbit coupling a gap in r²SCAN+rVV10 is usually too narrow, so it needn't be nearer the real one than the gap without."], "caution": "Some of these results are doubtful; see the notes after them.", "structure": {"cell": {"a": 4.42, "c": 7.413}, "sites": [["Ca", "1a", 0, 0, 0], ["Zn", "2d", "1/3", "2/3", 0.3684], ["Sb", "2d", "1/3", "2/3", 0.7422]], "relaxed_in": "r²SCAN+rVV10", "starting_structure": "a measured one from the Crystallography Open Database"}, "values": {"host_band_gap_eV": 0.5, "stable_charges": [0, -1, -2], "transition_levels": [{"charges": "0/-1", "above_valence_band_eV": 0.0, "below_conduction_band_eV": 0.5, "kind": "shallow acceptor"}, {"charges": "-1/-2", "above_valence_band_eV": 0.04, "below_conduction_band_eV": 0.47, "kind": "shallow acceptor"}]}, "ground_state": {"method": "r²SCAN+rVV10", "program": "our DFT code", "energy_above_hull_meV_per_atom": 0, "magnetic_order": "none"}, "notes_on_the_results": {"notes": ["VASP then ran HSE06 on two of the defect's structures and on the perfect cell, with the atoms held. Those are the states that were stable in r²SCAN or might become so, and the hybrid hasn't tested any other charge. The valence-band top is the perfect cell's highest level, moved by r²SCAN's step from its k-point to the true top, and the gap of 0.5 eV is HSE06's by our DFT code. Spin–orbit coupling is left out, and may narrow that gap by up to a few tenths of an eV.", "As the Fermi level rises through the gap, the defect's charge goes from 0 to −1, then −2. (0/−1) is shallow: no deeper state of its hole was found, and a hydrogen-like model with a calculated band mass of 0.27 free-electron masses binds it by under 0.01 eV. (−1/−2) is shallow: no deeper state of its hole was found, and a hydrogen-like model with a calculated band mass of 0.27 free-electron masses binds it by roughly 0.038 eV. No positive state was found to be stable in the gap.", "Counting from the valence-band top, the study from r²SCAN+rVV10's energies, in the same gap, has (0/−1) shallow, under 0.01 eV from the valence-band top by a hydrogen-like model; (−1/−2) shallow, about 0.038 eV from the valence-band top by a hydrogen-like model.", "At a charge of −2, its 6 nearest Sb (at first 3.19 Å away) move about 0.1 Å inwards, and its 6 nearest Zn (at first 3.74 Å away) move about 0.05 Å inwards.", "In HSE06 some of the charge is in a band at a charge of −1, so that state is left out.", "These further numbers aren't settled. A state at a charge of −1 isn't counted, since some of the charge is in a band. If it is counted, then by HSE06's own states, at −1 and −2, (−1/−2) lies 0.01 eV above the valence-band top. The energy of so spread a hole depends on the cell. At its one k-point, the perfect crystal's highest filled level lies 0.37 eV below the valence-band top, and the hole gains up to 0.10 eV by exchange with itself.", "The remaining notes are on the crystal's structure and ground state.", "In r²SCAN+rVV10, a gap as narrow as this crystal's is often half the real one, or less."], "on_the_method": {"known_error": "This sort of defect wasn't checked systematically, but donors' levels deeper than 0.1 eV were 0.3 eV from measured ones on average, and anion vacancies' 0.5 eV."}}, "run_times": {"this_property": ["Our DFT code, r²SCAN single point, 2 runs (5 atoms): 6 s (75 k-points) and 7 s (375 k-points) on 4 vCPUs (AMD EPYC).", "Our DFT code, r²SCAN single point with band energies, 3 runs (5 atoms, 240 k-points): from 7 s (bands at 3 k-points) to 18 s (bands at 139 k-points) on 4 vCPUs, summing to 33 s.", "Our DFT code, HSE06 single point (5 atoms, 144 k-points): 20 s on 16 vCPUs (AMD EPYC).", "Our DFT code, HSE06 single point with band energies (5 atoms, 144 k-points, bands at 4 k-points): 43 s on 16 vCPUs (AMD EPYC).", "Our DFT code, r²SCAN single point with band energies (5 atoms, 196 k-points, bands at 4 k-points): 7 s on 4 vCPUs (AMD EPYC).", "Our DFT code, r²SCAN DFPT permittivity and Born charges with their ground state (5 atoms, 75 k-points): 2.3 min on 4 vCPUs (AMD EPYC).", "Our DFT code, r²SCAN DFPT Γ-point phonons with their ground state (5 atoms, 75 k-points): 4.5 min on 4 vCPUs (AMD EPYC).", "pydefect, finite-size charge corrections, 7 runs: 2 to 3 s each on 4 vCPUs (AMD EPYC), summing to 17 s.", "Its runs, timed or not, include those on the perfect crystal, and the semilocal search for the defect's structures."]}}